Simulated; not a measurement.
{"formula": "PdPt2In4", "space_group": "R-3m", "property": "Bader charges", "method": {"name": "r²SCAN, with Bader's analysis of the density", "program": "our DFT code", "known_error": "In our tests on over 100 crystals, our DFT code's and VASP's mean charges of an element differed by 0.01 e in the median, and by about 0.3 e at most, in perchlorates, where our DFT code's match a calculation with all the electrons."}, "notes": ["A Bader charge is not an oxidation state: in a salt it's usually smaller, and in an alloy it also counts how the atoms share the space.", "Our own script averages the atoms' charges, and gives any maximum of the density on a bond between two like atoms of a non-metal or metalloid to those atoms.", "Electrons between the atoms, as in an electride, count as an atom's unless the density has a maximum there.", "The values leave out spin–orbit coupling."], "values": {"mean_charges_e": {"Pd": -0.54, "Pt": -1.15, "In": 0.71}, "mean_basin_volumes_Å3": {"Pd": 21.1, "Pt": 24.7, "In": 19.4}}, "structure": {"cell": {"a": 4.22, "c": 28.801}, "sites": [["Pd", "3a", 0, 0, 0], ["Pt", "6c", 0, 0, 0.0963], ["In", "6c", 0, 0, 0.1974], ["In", "6c", 0, 0, 0.3817]], "relaxed_in": "r²SCAN", "starting_structure": "a calculated one from the Alexandria database"}, "ground_state": {"method": "r²SCAN", "program": "our DFT code", "energy_above_hull_meV_per_atom": 78, "magnetic_order": "none"}, "run_times": {"this_property": ["Our DFT code, r²SCAN single point with Bader charges (7 atoms, 722 k-points): 18 s on 4 vCPUs (AMD EPYC)."]}}